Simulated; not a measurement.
{"formula": "Ag3NbS4", "space_group": "P-43m", "property": "point defect", "of": {"defect": "Ag vacancy"}, "method": {"name": "r²SCAN+rVV10 supercell at one k-point, searched from several starting structures in PBEsol, corrected for its size, and set against HSE06's band edges", "program": "VASP 6.6.1, with our DFT code for the band edges and the permittivity, and pydefect 0.10.1 for the correction"}, "notes": ["Charges from +1 to −1 were calculated, in a supercell of 48 atoms whose images lie 10.4 Å apart. There, at one mean-value k-point, away from Γ, VASP relaxed five defect structures with PBEsol, and then, with r²SCAN+rVV10, the best at each charge that the defect held. A relaxation stops, often at its first step in the second functional, once it is predicted to gain under 4 meV more in the first or 8 meV in the second, and that gain is counted. One that runs out of steps may have up to 50 meV left. The size correction (after Kumagai and Oba) uses a static permittivity of 5.2.", "The remaining notes are on the crystal's structure and ground state.", "r²SCAN+rVV10 puts Cu's and Ag's filled d levels too high, so such a compound's gap is typically 0.6 to 1.1 eV too narrow, and can close."], "caution": "Some of these results are doubtful; see the notes after them.", "values": {"host_band_gap_eV": 2.56, "stable_charges": [0, -1], "transition_levels": [{"charges": "0/-1", "above_valence_band_eV": 0.28, "below_conduction_band_eV": 2.28, "kind": "probably a shallow acceptor"}], "formation_energy_with_fermi_level_at_valence_band_top_eV": {"0": 1.33, "-1": 1.6}, "formation_energy_with_fermi_level_in_mid_gap_eV": 0.33, "growth_for_these_energies": {"favours_the_defect": "most", "chemical_potentials_from_elements_at_0_K_eV": {"Ag": -0.12}, "in_equilibrium_with": ["the phases into which the crystal would decompose, in its place", "solid Ag₂S from the Materials Project", "solid AgS₂ (structure by analogy)"]}, "opposite_growth": {"chemical_potentials_from_elements_at_0_K_eV": {"Ag": -0.03}, "in_equilibrium_with": ["the phases into which the crystal would decompose, in its place", "solid Ag₂S from the Materials Project", "solid AgNbS₃ (structure by analogy)", "solid AgNbS₂ from OQMD"], "adds_to_formation_energy_eV": 0.09}, "unpaired_electrons": {"0": 1, "-1": 0}}, "structure": {"cell": {"a": 5.988}, "sites": [["Ag", "3c", 0, 0.5, 0.5], ["Nb", "1b", 0.5, 0.5, 0.5], ["S", "4e", 0.2741, 0.2741, 0.2741]], "relaxed_in": "r²SCAN+rVV10", "starting_structure": "a calculated one, made by putting other elements into a structure from the Materials Project or the Crystallography Open Database and relaxing it with the learned potential PET-OMat"}, "ground_state": {"method": "r²SCAN+rVV10", "program": "our DFT code", "energy_above_hull_meV_per_atom": 41, "magnetic_order": "none"}, "notes_on_the_results": {"notes": ["Aligned by the mean electrostatic potential, HSE06's valence-band top lies 0.41 eV below r²SCAN+rVV10's, and its conduction-band bottom 0.31 eV above r²SCAN+rVV10's, whose gap is 1.84 eV with the supercell's settings. Unless it is said below, a deep level stays put while those edges move, so its depth changes by that edge's shift.", "At a charge of 0 the hole has a wide orbital made of the band's own states, so that hole's energy is counted from the valence-band top, and moves with it from r²SCAN to HSE06.", "At a charge of −1, its 4 nearest S (at first 2.52 Å away) move about 0.1 Å inwards, and its 2 nearest Nb (at first 2.99 Å away) move by under 0.05 Å on average. At a charge of 0, with one unpaired electron, its 4 nearest S (at first 2.52 Å away) move about 0.1 Å inwards, and its 2 nearest Nb (at first 2.99 Å away) move about 0.05 Å inwards.", "These energies put the crystal 41 meV per atom above its competing phases of other formulas, so it is taken as level with them, which narrows the chemical potentials' range or fixes them.", "The following capture's numbers are only for information, and aren't settled, since a carrier has a wide orbital, which so small a cell confines. At a charge of 0 the defect can capture an electron from the conduction-band bottom, which frees 2.28 eV. The atoms then move, by 0.8 amu^½ Å in mass-weighted distance, and give 0.03 eV to phonons, so the emission peaks at 2.25 eV. They relax too little within the cell for the phonons' energy to be told from noise, but by a classical estimate the band is 0.09 eV wide at half its height at 300 K. As it came, that energy is 30 meV, for a Huang–Rhys factor of 0.9, which is only for information. The two states' parabolas cross 45.9 eV up, which is the classical barrier to capture without light. Any error in HSE06's gap passes into these energies.", "With the Fermi level at the valence-band top, the formation energy is 1.52 eV at a charge of +1. By these runs that charge is never stable, and in a larger cell the defect may not keep it.", "With the Fermi level less than 0.95 eV below the conduction-band bottom its energy is below zero, so it would form until it had pushed the Fermi level back.", "The level (0/−1) is probably shallow, since nearly all of its depth is the correction for the cell's size. HSE06 often makes so wide a gap too narrow, by a few tenths of an eV or, in the widest, by over 2 eV, so levels may lie further from one edge or both than is given, and one just inside the true gap may be missed. The edges' error also passes into the formation energies of charged states, and of those with a shallow or localised carrier."], "on_the_method": {"known_error": "This sort of defect wasn't checked systematically, but donors' levels deeper than 0.1 eV were 0.4 eV from measured ones on average, and anion vacancies' 0.6 eV; formation energies were 0.5 eV off for Schottky and Frenkel pairs, nearly all in halides, and a like calculation of neutral oxygen vacancies was 0.8 eV off."}}, "run_times": {"this_property": ["Our DFT code, r²SCAN single point, 2 runs (8 atoms): 8 s (54 k-points) and 12 s (256 k-points) on 4 vCPUs (AMD EPYC).", "Our DFT code, r²SCAN single point with band energies, 2 runs (8 atoms, 54 k-points): 11 s (bands at 19 k-points) and 13 s (bands at 13 k-points) on 4 vCPUs (AMD EPYC).", "Our DFT code, HSE06 single point with band energies (8 atoms, 54 k-points, bands at 2 k-points): 43 s on 16 vCPUs (AMD EPYC).", "Our DFT code, r²SCAN single point with band energies (8 atoms, 5×5×5 k-mesh, bands at 4 k-points): 6 s on 4 vCPUs (Intel Xeon).", "Our DFT code, r²SCAN DFPT Γ-point phonons, permittivity and Born charges with their ground state (8 atoms, 5×5×5 k-mesh, further k-points of its own for the field's response): 26 s on 16 vCPUs (AMD EPYC).", "pydefect, finite-size charge corrections, 8 runs: 2 to 3 s each on 4 vCPUs, summing to 18 s.", "Its runs, timed or not, include those on the perfect crystal, and any on an element, but not those behind its hull of competing phases."]}}